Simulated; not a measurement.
{"material": "ScSi on F-terminated diamond(001)", "family": "contacts to diamond", "design": {"semiconductor": "diamond", "face": "(001)", "contact": "ScSi", "termination": "F"}, "name": "ScSi on F-terminated diamond(001)", "semiconductor": "diamond", "semiconductor_face": "(001)", "contact": "ScSi", "contact_structure": "CrB type", "contact_space_group": "Cmcm", "spin": "none, so any magnetic order is left out", "terminating_element": "F", "segregated_element": null, "method": "Periodic cells of alternating semiconductor and contact, each with two interfaces and its own orientation of the contact, which takes the strain. The learned potential PET-MAD chose each cell's endings and arrangement. Our DFT code then relaxed all but the semiconductor's middle in r²SCAN (PAW, 480 eV). A barrier joins r²SCAN's Fermi level to the bulk's HSE06 band edges through the electrostatic potential in that middle, with spin–orbit coupling in the valence edge. It and the interface energy are means of the cell's two interfaces. The interface energy is against the bulk semiconductor and the strained contact, whose strain energy is the learned potential's, at the chemical potentials given, which are in the middle of any range that is left free, and against the pure element for any added atoms. That with no reservoir has each cell at the potentials that favour it least, of those that the two crystals allow. A relaxation has settled once its forces are under 0.12 eV/Å and the next step promises under 0.03 eV, or once they are under 0.35 eV/Å and two steps have gained under 0.03 eV.", "check_against_measurements": {"summary": "This method failed its comparison with measurements on such contacts. Against published hole barriers of 38 contacts on bare or terminated diamond, it was 0.62 eV off (root mean square), and 0.31 eV too high on average. The difference between two contacts or terminations was 0.66 eV off, which ties with the 0.67 eV of predicting none. Compounds and interface energies are unchecked. That comparison came before terminated faces were made to keep their order, and a rerun of most of those cases was no better. The calculated gap is 5.30 eV, against a measured 5.47 (as quoted by Baumann and Nemanich, Journal of Applied Physics 83, 2072, 1998). So these values are this method's, and aren't known to be a real contact's.", "properties": {}}, "notes": ["with one cell, the barrier is that of the arrangement found, and another search could give a different one", "the interface energy includes the added atoms' binding, against their own gas or crystal, so it can be negative", "every interface is clean and at 0 K; the search lets the outer 3 to 4 Å of each crystal mix, which for a reactive metal can take up most or all of the contact, as that may be only 11 Å thick", "the search is short and can miss the lowest arrangement, and the barriers have no image lowering or band bending", "the k-mesh is shifted to leave out the zone's centre, so states at a band's very edge aren't sampled; a negative barrier means that the Fermi level lies in the band, and its size is rough", "VASP supplied the band edges' small steps from the k-mesh to the true extrema, and the spin–orbit shift", "each face has one terminating atom for each of its outer atoms, and the search favoured arrangements that keep that layer on it under the contact"], "caution": "Some of these results are doubtful; see the notes after them.", "electron_barrier_eV": 0.33, "hole_barrier_eV": 4.96, "hse06_band_gap_eV": 5.3, "interface_energy_J_per_m2": -2.54, "interface_energy_with_no_reservoir_J_per_m2": -2.54, "values_are": "means over the cells", "cells_without_a_result": 0, "barrier_standard_error_eV": 0.23, "barrier_standard_error_is": "from the 0.23 eV by which such a contact's cells usually scatter", "chemical_potentials_against_the_elements_eV": {"C": 0.0, "Sc": -0.89, "Si": -0.89}, "cells": [{"contact_face": "(110)", "contact_strains_percent": [3.1, -5.6], "area_angstrom2": 38.0, "formula": "C132F12Sc16Si16", "electron_barrier_eV": 0.33, "hole_barrier_eV": 4.96, "interface_energy_J_per_m2": -2.54, "k_mesh": [6, 4, 1], "largest_force_eV_per_angstrom": 0.334, "relaxation_settled": true, "thickest_mixed_layer_angstrom": 0.0, "contact_atoms": 32, "contact_atoms_over_3.6_angstrom_from_the_semiconductors": 30, "structure_from_the_learned_potential": {"lattice_angstrom": [[5.035, 0.0, 0.0], [0.0, 7.553, 0.0], [0.163, -1.59, 38.807]], "species": ["Sc", "Sc", "Si", "Si", "Si", "Si", "Sc", "Sc", "F", "F", "F", "F", "F", "F", "C", "C", "C", "C", "C", "C", "C", "C", "C", "C", "C", "C", "C", "C", "C", "C", "C", "C", "C", "C", "C", "C", "C", "C", "C", "C", "C", "C", "C", "C", "C", "C", "C", "C", "C", "C", "C", "C", "C", "C", "C", "C", "C", "C", "C", "C", "C", "C", "C", "C", "C", "C", "C", "C", "C", "C", "C", "C", "C", "C", "C", "C", "C", "C", "C", "C", "C", "C", "C", "C", "C", "C", "C", "C", "C", "C", "C", "C", "C", "C", "C", "C", "C", "C", "C", "C", "C", "C", "C", "C", "C", "C", "C", "C", "C", "C", "C", "C", "C", "C", "C", "C", "C", "C", "C", "C", "C", "C", "C", "C", "C", "C", "C", "C", "C", "C", "C", "C", "C", "C", "C", "C", "C", "C", "C", "C", "C", "C", "C", "C", "C", "C", "F", "F", "F", "F", "F", "F", "Sc", "Sc", "Si", "Si", "Si", "Si", "Sc", "Sc", "Sc", "Sc", "Si", "Si", "Si", "Si", "Sc", "Sc", "Sc", "Sc", "Si", "Si", "Si", "Si", "Sc", "Sc"], "cartesian_positions_angstrom": [[3.77, 1.642, -14.788], [3.775, 5.426, -14.777], [1.347, 1.629, -13.659], [1.357, 5.437, -13.623], [5.006, 3.529, -13.153], [4.985, 7.318, -13.121], [2.497, 3.502, -12.071], [2.464, 7.339, -11.953], [3.75, 6.287, -10.132], [3.742, 1.259, -10.136], [1.272, 1.243, -10.122], [3.769, 3.782, -10.119], [1.261, 6.304, -10.116], [1.272, 3.778, -10.12], [3.316, 6.288, -8.8], [1.714, 1.25, -8.796], [3.317, 1.253, -8.802], [3.32, 3.772, -8.789], [1.712, 6.29, -8.792], [1.718, 3.774, -8.788], [3.706, 2.512, -8.03], [3.705, 5.033, -8.028], [3.7, 7.547, -8.03], [1.327, 5.032, -8.024], [1.327, 2.513, -8.031], [1.324, -0.006, -8.026], [5.036, 2.513, -7.209], [-0.0, 5.035, -7.203], [-0.004, -0.005, -7.208], [2.517, 5.033, -7.032], [2.511, -0.002, -7.037], [2.516, 2.515, -7.038], [-0.005, 6.293, -6.274], [-0.003, 1.255, -6.281], [0.002, 3.773, -6.28], [2.515, 6.292, -6.176], [2.519, 1.256, -6.18], [2.52, 3.774, -6.176], [3.786, 6.292, -5.337], [1.242, 6.299, -5.335], [3.789, 1.259, -5.338], [1.244, 1.26, -5.343], [1.246, 3.771, -5.337], [3.794, 3.776, -5.337], [1.247, 5.034, -4.45], [1.247, 2.513, -4.448], [1.246, 7.56, -4.448], [3.789, 2.517, -4.448], [3.789, 7.552, -4.45], [3.788, 5.035, -4.447], [2.518, 0.0, -3.561], [2.518, 2.518, -3.561], [2.518, 5.036, -3.561], [0.0, 0.0, -3.561], [0.0, 2.518, -3.561], [0.0, 5.036, -3.561], [2.518, 1.259, -2.67], [2.518, 3.777, -2.67], [2.518, 6.294, -2.67], [0.0, 1.259, -2.67], [0.0, 3.777, -2.67], [5.036, 6.294, -2.67], [3.777, 6.294, -1.78], [3.777, 1.259, -1.78], [3.777, 3.777, -1.78], [1.259, 6.294, -1.78], [1.259, 1.259, -1.78], [1.259, 3.777, -1.78], [3.777, 7.553, -0.89], [3.777, 2.518, -0.89], [3.777, 5.036, -0.89], [1.259, 7.553, -0.89], [1.259, 2.518, -0.89], [1.259, 5.036, -0.89], [0.0, 5.036, 0.0], [0.0, 0.0, 0.0], [0.0, 2.518, 0.0], [2.518, 5.036, 0.0], [2.518, 0.0, 0.0], [2.518, 2.518, 0.0], [0.0, 6.294, 0.89], [0.0, 1.259, 0.89], [0.0, 3.777, 0.89], [2.518, 6.294, 0.89], [2.518, 1.259, 0.89], [2.518, 3.777, 0.89], [1.259, 3.777, 1.78], [1.259, 6.294, 1.78], [1.259, 1.259, 1.78], [3.777, 3.777, 1.78], [3.777, 6.294, 1.78], [3.777, 1.259, 1.78], [1.259, 5.036, 2.67], [1.259, 7.553, 2.67], [1.259, 2.518, 2.67], [3.777, 5.036, 2.67], [3.777, 7.553, 2.67], [3.777, 2.518, 2.67], [2.518, 2.518, 3.561], [2.518, 5.036, 3.561], [2.518, 0.0, 3.561], [5.036, 2.518, 3.561], [5.036, 5.036, 3.561], [5.036, 0.0, 3.561], [2.516, 1.26, 4.446], [2.519, 3.776, 4.445], [2.522, 6.294, 4.446], [0.001, 3.777, 4.453], [-0.0, 1.259, 4.454], [5.036, 6.294, 4.453], [3.764, 3.774, 5.339], [1.273, 3.783, 5.337], [3.762, 1.258, 5.338], [1.274, 6.291, 5.335], [1.271, 1.255, 5.341], [3.766, 6.296, 5.341], [1.276, 7.547, 6.228], [3.761, 0.002, 6.228], [3.761, 2.515, 6.227], [1.272, 5.037, 6.23], [1.272, 2.521, 6.222], [3.763, 5.034, 6.226], [0.0, 0.001, 7.064], [5.034, 2.518, 7.064], [5.034, 5.038, 7.068], [2.52, 7.554, 7.171], [2.516, 2.516, 7.166], [2.519, 5.037, 7.167], [5.038, 6.297, 7.926], [-0.005, 1.261, 7.922], [5.034, 3.777, 7.92], [2.518, 1.26, 8.096], [2.518, 6.294, 8.096], [2.515, 3.776, 8.091], [1.184, 3.777, 8.906], [1.191, 6.293, 8.916], [3.845, 1.269, 8.918], [1.186, 1.265, 8.91], [3.846, 3.77, 8.911], [3.846, 6.293, 8.916], [4.232, 7.558, 9.67], [0.798, 0.003, 9.671], [0.807, 5.032, 9.683], [4.237, 5.029, 9.677], [4.231, 2.522, 9.698], [0.8, 2.521, 9.682], [3.782, 7.565, 10.999], [1.249, 0.006, 11.0], [1.259, 5.03, 11.007], [1.246, 2.518, 11.006], [3.811, 5.032, 11.011], [3.802, 2.508, 11.034], [0.056, 3.83, 12.829], [0.008, 0.063, 12.97], [2.568, 3.833, 14.005], [2.539, 0.058, 14.048], [1.166, 5.705, 14.522], [1.168, 1.964, 14.528], [3.778, 5.716, 15.673], [3.779, 1.949, 15.676], [1.311, 3.834, 16.614], [1.301, 0.055, 16.618], [3.92, 3.832, 17.73], [3.915, 0.055, 17.731], [2.49, 1.945, 18.256], [2.49, 5.721, 18.256], [0.062, 1.942, 19.38], [0.061, 5.72, 19.379], [2.618, 3.832, 20.32], [2.618, 0.056, 20.32], [0.189, 3.831, 21.441], [0.19, 0.054, 21.442], [3.801, 1.945, 21.967], [3.796, 5.72, 21.967], [1.378, 1.948, 23.082], [1.37, 5.712, 23.084]]}, "structure_relaxed_in_r2scan": {"lattice_angstrom": [[5.035, 0.0, 0.0], [0.0, 7.553, 0.0], [0.142, -1.607, 39.117]], "species": ["Sc", "Sc", "Si", "Si", "Si", "Si", "Sc", "Sc", "F", "F", "F", "F", "F", "F", "C", "C", "C", "C", "C", "C", "C", "C", "C", "C", "C", "C", "C", "C", "C", "C", "C", "C", "C", "C", "C", "C", "C", "C", "C", "C", "C", "C", "C", "C", "C", "C", "C", "C", "C", "C", "C", "C", "C", "C", "C", "C", "C", "C", "C", "C", "C", "C", "C", "C", "C", "C", "C", "C", "C", "C", "C", "C", "C", "C", "C", "C", "C", "C", "C", "C", "C", "C", "C", "C", "C", "C", "C", "C", "C", "C", "C", "C", "C", "C", "C", "C", "C", "C", "C", "C", "C", "C", "C", "C", "C", "C", "C", "C", "C", "C", "C", "C", "C", "C", "C", "C", "C", "C", "C", "C", "C", "C", "C", "C", "C", "C", "C", "C", "C", "C", "C", "C", "C", "C", "C", "C", "C", "C", "C", "C", "C", "C", "C", "C", "C", "C", "F", "F", "F", "F", "F", "F", "Sc", "Sc", "Si", "Si", "Si", "Si", "Sc", "Sc", "Sc", "Sc", "Si", "Si", "Si", "Si", "Sc", "Sc", "Sc", "Sc", "Si", "Si", "Si", "Si", "Sc", "Sc"], "cartesian_positions_angstrom": [[3.78, 1.659, -14.948], [3.78, 5.44, -14.948], [1.352, 1.659, -13.803], [1.348, 5.44, -13.806], [5.016, 3.547, -13.228], [5.014, 7.329, -13.205], [2.522, 3.561, -12.251], [2.515, 7.314, -12.234], [3.774, 6.295, -10.107], [3.753, 1.25, -10.102], [1.258, 1.248, -10.102], [3.78, 3.766, -10.124], [1.248, 6.297, -10.107], [1.262, 3.777, -10.126], [3.303, 6.297, -8.799], [1.719, 1.256, -8.807], [3.309, 1.254, -8.802], [3.3, 3.773, -8.793], [1.717, 6.297, -8.797], [1.728, 3.772, -8.795], [3.689, 2.511, -8.02], [3.688, 5.034, -8.018], [3.689, 7.552, -8.02], [1.341, 5.029, -8.019], [1.336, 2.516, -8.023], [1.34, 0.001, -8.016], [5.032, 2.516, -7.213], [0.0, 5.031, -7.211], [-0.006, -0.003, -7.212], [2.512, 5.034, -7.022], [2.515, -0.0, -7.026], [2.51, 2.514, -7.027], [-0.002, 6.291, -6.281], [-0.002, 1.257, -6.282], [-0.006, 3.771, -6.28], [2.517, 6.293, -6.178], [2.514, 1.256, -6.179], [2.513, 3.774, -6.179], [3.789, 6.294, -5.336], [1.244, 6.293, -5.336], [3.786, 1.26, -5.339], [1.243, 1.258, -5.338], [1.241, 3.776, -5.337], [3.784, 3.775, -5.336], [1.244, 5.034, -4.446], [1.244, 2.516, -4.448], [1.245, 7.554, -4.446], [3.792, 2.516, -4.446], [3.79, 7.553, -4.448], [3.791, 5.035, -4.446], [2.518, 0.0, -3.561], [2.518, 2.518, -3.561], [2.518, 5.036, -3.561], [0.0, 0.0, -3.561], [0.0, 2.518, -3.561], [0.0, 5.036, -3.561], [2.518, 1.259, -2.67], [2.518, 3.777, -2.67], [2.518, 6.294, -2.67], [0.0, 1.259, -2.67], [0.0, 3.777, -2.67], [5.036, 6.294, -2.67], [3.777, 6.294, -1.78], [3.777, 1.259, -1.78], [3.777, 3.777, -1.78], [1.259, 6.294, -1.78], [1.259, 1.259, -1.78], [1.259, 3.777, -1.78], [3.777, 7.553, -0.89], [3.777, 2.518, -0.89], [3.777, 5.036, -0.89], [1.259, 7.553, -0.89], [1.259, 2.518, -0.89], [1.259, 5.036, -0.89], [0.0, 5.036, 0.0], [0.0, 0.0, 0.0], [0.0, 2.518, 0.0], [2.518, 5.036, 0.0], [2.518, 0.0, 0.0], [2.518, 2.518, 0.0], [0.0, 6.294, 0.89], [0.0, 1.259, 0.89], [0.0, 3.777, 0.89], [2.518, 6.294, 0.89], [2.518, 1.259, 0.89], [2.518, 3.777, 0.89], [1.259, 3.777, 1.78], [1.259, 6.294, 1.78], [1.259, 1.259, 1.78], [3.777, 3.777, 1.78], [3.777, 6.294, 1.78], [3.777, 1.259, 1.78], [1.259, 5.036, 2.67], [1.259, 7.553, 2.67], [1.259, 2.518, 2.67], [3.777, 5.036, 2.67], [3.777, 7.553, 2.67], [3.777, 2.518, 2.67], [2.518, 2.518, 3.561], [2.518, 5.036, 3.561], [2.518, 0.0, 3.561], [5.036, 2.518, 3.561], [5.036, 5.036, 3.561], [5.036, 0.0, 3.561], [2.516, 1.259, 4.447], [2.517, 3.777, 4.444], [2.518, 6.294, 4.447], [-0.001, 3.776, 4.453], [0.001, 1.258, 4.455], [5.036, 6.295, 4.455], [3.762, 3.775, 5.336], [1.272, 3.777, 5.336], [3.764, 1.259, 5.34], [1.272, 6.292, 5.342], [1.272, 1.261, 5.344], [3.763, 6.296, 5.34], [1.27, 7.553, 6.232], [3.762, 0.0, 6.231], [3.761, 2.519, 6.229], [1.276, 5.032, 6.232], [1.27, 2.522, 6.233], [3.766, 5.034, 6.227], [-0.002, -0.0, 7.076], [5.032, 2.515, 7.073], [5.036, 5.036, 7.072], [2.517, 7.555, 7.176], [2.518, 2.518, 7.178], [2.523, 5.038, 7.176], [5.035, 6.292, 7.924], [0.002, 1.26, 7.925], [5.035, 3.776, 7.919], [2.518, 1.26, 8.11], [2.516, 6.296, 8.107], [2.513, 3.778, 8.108], [1.172, 3.78, 8.913], [1.177, 6.298, 8.917], [3.862, 1.259, 8.915], [1.177, 1.256, 8.916], [3.858, 3.779, 8.907], [3.857, 6.295, 8.914], [4.254, 7.555, 9.682], [0.787, -0.0, 9.69], [0.794, 5.036, 9.697], [4.244, 5.032, 9.687], [4.243, 2.524, 9.688], [0.796, 2.518, 9.692], [3.791, 7.548, 11.019], [1.25, 0.003, 11.026], [1.26, 5.023, 11.0], [1.254, 2.525, 10.998], [3.796, 5.024, 10.998], [3.787, 2.539, 10.995], [0.003, 3.832, 13.088], [-0.004, 0.049, 13.119], [2.54, 3.829, 14.061], [2.538, 0.054, 14.09], [1.17, 5.714, 14.66], [1.169, 1.945, 14.659], [3.774, 5.715, 15.8], [3.774, 1.944, 15.799], [1.313, 3.83, 16.736], [1.311, 0.053, 16.739], [3.926, 3.83, 17.847], [3.924, 0.054, 17.848], [2.477, 1.942, 18.402], [2.476, 5.718, 18.403], [0.045, 1.942, 19.507], [0.045, 5.719, 19.508], [2.617, 3.83, 20.453], [2.616, 0.054, 20.454], [0.185, 3.83, 21.559], [0.184, 0.054, 21.56], [3.773, 1.942, 22.115], [3.771, 5.719, 22.116], [1.349, 1.943, 23.227], [1.348, 5.718, 23.23]]}}], "notes_on_the_results": {"notes": ["at electron barriers under 0.36 eV the Fermi level is inside r²SCAN's own conduction band, whose electrons may hold the barrier up"]}, "run_times": ["structure search with the learned potential PET-MAD, 3 runs (164 to 216 atoms): 1,357 to 1,774 s each on 16 vCPUs (AMD EPYC).", "r²SCAN relaxation in our DFT code (176 atoms): 310 s on 16 vCPUs (AMD EPYC).", "r²SCAN single point in our DFT code (176 atoms): 354 s on 16 vCPUs (AMD EPYC)."]}